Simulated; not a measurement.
{"formula": "HgCd3Se4", "space_group": "Pmn2_1", "property": "point defect", "of": {"defect": "interstitial H"}, "method": {"name": "r²SCAN+rVV10 supercell at one k-point, searched from several starting structures in PBEsol, corrected for its size, and set against HSE06's band edges", "program": "VASP 6.6.1, with our DFT code for the band edges and the permittivity, and pydefect 0.10.1 for the correction", "known_error": "Hydrogen's levels were 0.07 eV from measured ones on average in eight semiconductors; formation energies were 0.5 eV off for Schottky and Frenkel pairs, nearly all in halides, and a like calculation of neutral oxygen vacancies was 0.8 eV off."}, "notes": ["Charges from +1 to −1 were calculated, in a supercell of 48 atoms whose images lie 10.3 Å apart. There, at one mean-value k-point, away from Γ, VASP relaxed eleven defect structures with PBEsol, and then, with r²SCAN+rVV10, the best at each charge that the defect held. A relaxation stops, often at its first step in the second functional, once it is predicted to gain under 4 meV more in the first or 8 meV in the second, and that gain is counted. One that runs out of steps may have up to 50 meV left. The size correction (after Kumagai and Oba) uses a static permittivity of 11.6 to 12.4 by axis.", "H₂ is taken as no richer than at 1000 K and 1 bar, and all else is at 0 K.", "Only its likeliest places were calculated, so a lower one may have been missed. Only the nearest neighbours are listed, so longer bonds may be left out.", "The remaining notes are on the crystal's structure and ground state.", "Without spin–orbit coupling, a narrow gap in r²SCAN+rVV10 of a compound of Sb, Te, Hg or Tl can be too wide as well as too narrow.", "With spin–orbit coupling a gap in r²SCAN+rVV10 is usually too narrow, so it needn't be nearer the real one than the gap without."], "caution": "Some of these results are doubtful; see the notes after them.", "structure": {"cell": {"a": 8.643, "b": 7.488, "c": 7.061}, "sites": [["Hg", "2a", 0, 0.1661, 0], ["Cd", "2a", 0, 0.8335, 0.5008], ["Cd", "4b", 0.25, 0.6665, 0.0006], ["Se", "2a", 0, 0.1665, 0.6222], ["Se", "2a", 0, 0.8311, 0.1261], ["Se", "4b", 0.2485, 0.6658, 0.626]], "relaxed_in": "r²SCAN+rVV10", "starting_structure": "a calculated one from the Alexandria database"}, "values": {"host_band_gap_eV": 1.14, "stable_charges": [1, 0], "transition_levels": [{"charges": "+1/0", "above_valence_band_eV": 1.13, "below_conduction_band_eV": 0.01, "kind": "shallow donor"}], "formation_energy_with_fermi_level_at_valence_band_top_eV": {"+1": 0.73, "0": 1.86, "-1": 3.48}, "formation_energy_with_fermi_level_in_mid_gap_eV": 1.3, "growth_for_these_energies": {"favours_the_defect": "most", "chemical_potentials_from_elements_at_0_K_eV": {"H": -0.71}, "in_equilibrium_with": ["H₂ gas at 1000 K and 1 bar"]}}, "ground_state": {"method": "r²SCAN+rVV10", "program": "our DFT code", "energy_above_hull_meV_per_atom": 11, "magnetic_order": "none"}, "notes_on_the_results": {"notes": ["Aligned by the mean electrostatic potential, HSE06's valence-band top lies 0.26 eV below r²SCAN+rVV10's, and its conduction-band bottom 0.26 eV above r²SCAN+rVV10's, whose gap is 0.62 eV with the supercell's settings. These values leave out spin–orbit coupling, which narrows the ground state's gap by 0.11 eV. Unless it is said below, a deep level stays put while those edges move, so its depth changes by that edge's shift.", "The level (+1/0) is shallow: no deeper state of its electron was found by a search that began in PBEsol, and a hydrogen-like model with a calculated band mass of 0.088 free-electron masses binds it by under 0.01 eV. No negative state was found to be stable in the gap (though the crossing (+1/−1) lies only 0.24 eV inside the conduction band).", "At a charge of +1, it has 1 Se at 1.44 Å, and one Cd atom has moved 0.8 Å away from it.", "At a charge of −1 it or the atoms near it can rearrange, but the best such structure that was found misses being stable by 0.48 eV where it comes nearest: it has 2 Cd at 1.98 to 2.03 Å.", "Another form of this crystal is 1 meV per atom lower, so this one may be unstable to a distortion that this supercell can't hold.", "The remaining notes are on the crystal's structure and ground state.", "The ground state's band edges weren't searched for again with spin–orbit coupling, so its gap with that may be too wide."]}, "run_times": {"this_property": ["Our DFT code, r²SCAN single point, 2 runs (16 atoms): 14 s (24 k-points) and 29 s (96 k-points) on 4 vCPUs (AMD EPYC).", "Our DFT code, r²SCAN single point with band energies (16 atoms, 54 k-points, bands at 90 k-points): 44 s on 16 vCPUs (AMD EPYC).", "Our DFT code, r²SCAN single point with band energies (16 atoms, 54 k-points, bands at 4 k-points): 20 s on 4 vCPUs (AMD EPYC).", "Our DFT code, HSE06 single point (16 atoms, 36 k-points): 2.6 min on 32 vCPUs (AMD EPYC).", "Our DFT code, r²SCAN single point with band energies (16 atoms, 54 k-points, bands at 4 k-points): 40 s on 4 vCPUs (AMD EPYC).", "Our DFT code, r²SCAN DFPT Γ-point phonons, permittivity and Born charges with their ground state (16 atoms, 96 k-points, further k-points of its own for the field's response): 5.3 min on 16 vCPUs (AMD EPYC).", "pydefect, finite-size charge corrections, 11 runs: 2 to 3 s each on 4 vCPUs (AMD EPYC), summing to 26 s.", "Its runs, timed or not, include those on the perfect crystal, and any on an element, but not those behind its hull of competing phases."]}}